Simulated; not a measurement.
{"film": "Rh", "face": "Rh(211)", "precursor": "Rh(C2H4)2(acac)", "co_reactants": ["O2", "H2"], "abbreviations": {"Hacac": "acetylacetone (enol), C5H8O2", "acac": "acetylacetonate, C5H7O2"}, "about": "A calculated cycle of thermal atomic layer deposition (ALD), in growth on one face of the film itself, so it says nothing of nucleation on another material. Its values are calculated, and use a measurement only where they say so. The precursor and the process may never have been tried, and volatility wasn't calculated. * marks an adsorbed species, (g) a gas and (s) a solid. Formulas show which atoms are joined, and no multiple bonds.", "caveat": "In rev-vdW-DF2's tests of this slab with Cl, CO and an adatom, a finer k-mesh than the energies' moved an energy of adsorption by up to 0.02 eV (1.3%), a wider cell (where the site was the same) by 0.006 eV (0.4%), and more held layers by 0.03 eV (1.7%), where the percentages are of those energies' mean size. The clean slab has no moment in rev-vdW-DF2, but r²SCAN+rVV10 has a magnetic state that is 2 meV an atom lower, which isn't used.", "series": ["Thermal ALD on Rh(211) with O2 and then H2, in which the metal's precursor changes", "Thermal ALD on Rh(211) from Rh(C2H4)2(acac), in which the co-reactant changes", "Thermal ALD from Rh(C2H4)2(acac) and O2 and then H2, in which the film or its face changes"], "conditions": "Rh(C2H4)2(acac) at 10 Pa for 2 s, then O2 at 100 Pa for 10 s, then H2 at 100 Pa for 10 s, each followed by 5 s in vacuum.", "method": {"slab": "The slab was cut from the crystal at rev-vdW-DF2's lattice (a = 3.811 Å), and is 8.4 Å thick, with its lowest 50% of atoms held. It has (111) terraces three atoms wide, between (100) steps.", "dft": "Plane-wave PAW DFT in our DFT code. Each adsorbed fragment and each step was calculated alone on a slab about 11 to 14 Å wide. Learned potentials proposed poses and paths, and rev-vdW-DF2 gave the structures and the adsorbates' harmonic vibrations. r²SCAN+rVV10, optB88-vdW and RPBE are single points on those. optB88-vdW is close kin to rev-vdW-DF2, so their agreement shows little. RPBE has no dispersion, and can leave a molecule unbound on those structures, which acts as a false barrier to its landing, so its kinetics means little for bulky precursors.", "network": "The steps were listed by rule: the loss of each ligand, the scissions of small fragments, chosen transfers of H and of ligands, and the ways to volatile products. A step outside that list may be faster. A metal complex or silane that any of our cycles doses is taken only in the pose in which it lands, even where a step makes it on the face. Some have a form that is lower by 0.2 to about 2 eV, so such a step can be far too slow. A larger ligand breaks down only by the one or two routes that a rough search with the learned potential PET-MAD found easiest, and takes H in one order. That choice matters: for one Ru precursor, adding other cycles' carbon fragments cut the growth 7 to 600 times, and the precursor's own deposition thousands of times.", "rates": "Harmonic transition-state theory, on the adsorbates' own modes less a saddle's lowest, with those under 50 cm⁻¹ raised to that, and ideal gases with their full entropy. There's no tunnelling, and equivalent paths count once. Diffusion and a molecule's landing in its adsorbed state are assumed to have no barrier. An atom joins or leaves a solid, with no barrier, as a bare adatom. On a flat face a lone one usually lies well above the solid, so the last ligand may leave more easily at a real step or island. A metal atom can also do so with one of the face's O, as at a kink, and in a further run with one halogen. Either can give etching, which may or may not be real. Where DFT's layers of a compound film's own elements, or of Al or Zn, gather into islands, atoms also pass straight between those and the solids, which can speed etching as well as growth, though a step's values are a lone adatom's. Other atoms first have to leave theirs.", "simulation": "Our own mean-field rate equations, with 15 sites a nm² and nothing fitted to measurements, ran from the clean face for up to 100 cycles. Residues can go on building up for thousands, so even a growth that isn't marked as still changing may later fall, or stop. By-products never return, one with a metal, Si or B but no C or H leaves no faster than its vapour pressure in that functional allows (where it isn't also a reactant, and the calculated solids and 100 Pa of O2 can make it up; RPBE's is often many powers of ten above the others', and can give false etching), and the face keeps its structure. In a cycle, residues stay on top and block the face, and a solid that their chemical potentials favour is only noted. The precursor was also run by itself, on the steps that all its cycles on this face share, and once more with its metal's carbides, nitrides, oxides and phosphides free to grow and one atomic layer of the film within reach. Any carbon of its own can also become graphite, with no barrier, in a third such run, and in no other. In those three its own O, and its N except on a nitride, are crowded as its other fragments are. No other solid has a surface of its own, so the model can miss the growth of an oxide that ends a real window. The cycles ended sooner only where they repeated exactly, or were very slow to integrate. Any others are marked as still changing if their deposit varied by over 5% plus 0.005 atoms a nm² in the last 30, unless they swing. A swing's mean can depend on the time steps. Bare foreign adatoms that are under 1e-20 a site name no solid, unless the face also holds islands of them, or bare carbon chains.", "crowding": "A fragment's binding weakens as in DFT's layers of it, or of one with the same two or more atoms other than H, and steeply beyond the densest, which a small cell can make too sharp for a large ligand. Any other, and NH3, is raised by the layer's spreading pressure times its van der Waals footprint, and if it's volatile by at most its binding. Any attraction in DFT's layers is left out, unless single atoms gather into islands. A gas with a calculated vapour pressure counts as volatile above 1e-4 Pa, a sharp switch that can itself start or stop the growth. Only this cycle's own layers lend their curves, so another cycle on this face may crowd the same fragment differently. A molecule that may lie on top of the layer takes almost no room, so one that evaporates slowly can pile up past a layer. A metal complex's saddle is raised as its reactants are, and any other by the mean of its two sides. There are no hydrogen bonds between unlike species, so NH3 and H2O are hindered too much. In 5678 of our rev-vdW-DF2 calculations of a fragment or a saddle in a layer of another, made after this rule was chosen, the mean rise was 0.52 eV, and 0.80 eV by this rule, whose mean error was 0.50 eV (77% of the rises' mean size). 40% of those layers were of O, CO, Cl or F, and 75% on pure metals. A full layer can jam, since a step's products need their whole size in it, which can give a false lack of growth. Growth can be very sensitive to those sizes: making one residue 7% smaller cut one cycle's a hundredfold, and giving fragments that differ only in H their own sizes, in place of one, moved some onsets by over 200 K, in several functionals alike. The model also assumes that H crowds only H, that bare metal atoms crowd only each other, that a co-reactant's own O, N, halogen, Si, B, Al or Zn species crowd only each other (but for O beside a halide or oxide precursor), and that all the rest crowd each other. In DFT's layers those groups do crowd each other. The assumption stands in for a real layer's defects and for reactions on top of it, so the groups' amounts can add up to more than a real face holds. One further run has a single group. Where a layer was calculated in two cells, and its lone fragment binds more strongly in the wider one than in the narrower, that gain is left out, as is any smaller repulsion."}, "checks_against_measurements": ["This model missed our pass mark against published processes (70% of each outcome right, and temperatures within 50 K, better than guessing their median and 75% in order). So did an earlier version, whose cases guided its changes. It ran at its own doses, on flat faces, and is fitted to no case, but wasn't built blind to any. Growth counted, self-limited or not, at any temperature that the paper tried, unless one foreign solid stayed favoured. The figures are rev-vdW-DF2's. Its new cases are too few for a pass. Of 6 processes that grew the metal, it grew it in 3, but all of those are just old cases with one more dose. In 6 that grew an oxide or a nitride, it grew no metal, but nothing else either. For 7 precursors, its temperatures of decomposition were a mean 219 K from the published ones (42% of the absolute temperature; +162 K with its sign), or 120 K (23%; +40 K) if their carbon can become graphite, against 85 K for guessing their median. Many of the published ones are only upper bounds, and one is disputed. On the old cases, which are no test of the changes, it grew the metal in 19 of the 24 that did (RPBE in 4, and rev-vdW-DF2 in 2 if every adsorbate crowds every other), and wrongly in 3 of the 11 that didn't. It was off by 78 K (16%; +58 K) in 18 lowest reported temperatures of growth, against 47 K for guessing, and by 267 K (50%; +255 K) in 8 of decomposition, or 126 K (24%; +37 K) with graphite, against 86 K. Temperatures outside 50 to 650 °C count as those ends, and without graphite 9 of the 15 precursors didn't decompose below 650 °C. Most of the processes that grew the metal burn the ligands of Ru, Rh or Ir, and none confirms the model's growth from a chloride, or of a silicide or an aluminide.", "Against the tabulated enthalpies of 26 whole reactions of 12 precursors (halides, carbonyls and RuO₄), for each molecule of precursor, the mean absolute error was 1.57 eV (47% of the mean size) in rev-vdW-DF2, 1.59 (47%) in r²SCAN+rVV10, 1.94 (57%) in optB88-vdW and 1.76 (52%) in RPBE. Every one was too far uphill in every method, so the methods' spread doesn't show this error. VASP repeated three of them in all but RPBE, and was a further 0.05 to 0.36 eV uphill (2% to 13% of the error). In rev-vdW-DF2, 93 differences between them of over 0.3 eV (5.1 on average) were 15% off, and 95% had the right sign. So rev-vdW-DF2 missed our pass mark (0.5 eV and 15%). For 3 that burn two precursors' ligands, the mean absolute error was 5.53 eV (8.9% of the mean size) in rev-vdW-DF2, 4.46 (7.1%) in r²SCAN+rVV10, 5.67 (9.1%) in optB88-vdW and 4.88 (7.8%) in RPBE. So rev-vdW-DF2 missed our pass mark (the same).", "Against 15 barriers of small molecules on Ru, Rh, Ir and NiAl, derived from measurements (three are those of functionals that match molecular beams, one of them RPBE), the mean absolute error was 0.41 eV (46% of the mean size) in rev-vdW-DF2, 0.50 (55%) in r²SCAN+rVV10, 0.35 (39%) in optB88-vdW and 0.16 (18%) in RPBE. On average rev-vdW-DF2 put the 7 from the gas 0.56 eV (77%) too low, the 5 splittings on the surface 0.29 eV (31%) too low and the 3 recombinations 0.28 eV (22%) too high. In rev-vdW-DF2, 29 differences between them of over 0.2 eV (0.87 on average) were 58% off, and 86% had the right sign. So rev-vdW-DF2 missed our pass mark (0.2 eV and 25%, with differences under 50% off and 85% right in sign). RPBE met it. Trends between faces are barely tested. No measured case had a halogen, a precursor or a large ligand, or was on Mo or a silicide.", "Against 9 binding energies of H, O and small molecules on Ru, Rh and Ir, derived from measurements, the mean absolute error was 0.33 eV (29% of the mean size) in rev-vdW-DF2, 0.49 (43%) in r²SCAN+rVV10, 0.33 (29%) in optB88-vdW and 0.29 (25%) in RPBE. In rev-vdW-DF2, all of them were too strong. RPBE's error is mostly that of NH₃ and two alkanes, which it binds too weakly or not at all. In rev-vdW-DF2, 7 differences between them of over 0.2 eV (0.61 on average) were 25% off, and 100% had the right sign. So rev-vdW-DF2 missed our pass mark (0.2 eV and 25%, with differences under 50% off and 85% right in sign). Trends between faces are barely tested. No measured case had a halogen, a precursor or a large ligand, or was on Mo or a compound."], "this_network": {"fragments": 71, "steps": {"with a saddle": 131, "with no saddle on their lowest proposed path": 1, "with an estimated top": 2}, "layers": 12}, "how_steps_are_given": "Each functional's list is the reaction energy and the barrier (electronic, in eV), and log10 of the rate constant per second at 200, 300 and 400 °C. All are for the bare face, and count from reactants that lie apart, so crowding changes them. A rate is the constant times each reactant's coverage, and a landing's is for one site at its dose's pressure. The bonds and the prefactor are rev-vdW-DF2's, and the prefactor goes with the electronic barrier at 300 °C. The lists of fastest steps rank only scissions, chosen transfers and desorption, and not additions or most other reverse steps, which may be faster.", "cycle": {"simulation": "rev-vdW-DF2's at 250 °C", "outcome": "self-limited growth", "its last cycle's balance for each Rh atom, to two figures, without traces but with side reactions, which an endless supply of gas can make huge": "Rh(C2H4)2(acac)(g) + 5.3 H2(g) + 10 O2(g) → Rh(s) + 0.97 C2H4(g) + 5.1 CO2(g) + 2 CO(g) + 11 H2O(g)", "route": "One closed route along that cycle's net flows, for one unit of Rh. Others run beside it, so its net reaction needn't be the balance. On balance this route takes up no H2.", "net": {"reaction": "Rh(C2H4)2(acac)(g) + 19/4 O2(g) → Rh(s) + 2 C2H4(g) + 3 CO2(g) + 2 CO(g) + 7/2 H2O(g)", "electronic energy, and free energy at 200, 300 and 400 °C with each gas at 1 bar, in eV": {"rev-vdW-DF2": [-16.97, -20.51, -21.21, -21.9], "r²SCAN+rVV10": [-16.39, -19.94, -20.64, -21.33], "optB88-vdW": [-16.99, -20.53, -21.23, -21.92], "RPBE": [-17.35, -20.9, -21.6, -22.29]}, "agreement": "The functionals agree on the sign at 300 °C, where they differ by up to 0.96 eV, or 5% of its mean size.", "by_other_methods": {"about": "Enthalpy at 298 K, partly from measurement. The gases and the solid's free atoms are in each method, in Gaussians, with rev-vdW-DF2's vibrations. The atoms condense by their elements' measured enthalpies of sublimation (CRC Handbook, 2000), and a compound forms from its elements in rev-vdW-DF2. It has no spin–orbit coupling, whose lowering of a heavy atom would put deposition further downhill. No rate or simulation uses it. Against the tabulated enthalpies of 12 reductions of gaseous halides and oxides by H₂, the mean absolute error was 0.46 eV (20% of the mean size) in ωB97M-V, 0.55 (23%) in ωB97M(2) and 0.35 (15%) in CCSD(T). So ωB97M-V missed our pass mark (0.5 eV and 15%). On the 26 reactions by which the slabs' methods were checked, the mean absolute error was 0.72 eV (21% of the mean size) in ωB97M-V, 0.85 (25%) in ωB97M(2) and 0.32 (9.4%) in CCSD(T). On the 3 that burn ligands, the mean absolute error was 1.68 eV (2.7% of the mean size) in ωB97M-V, 1.68 (2.7%) in ωB97M(2) and 0.32 (2.1%) in CCSD(T) (on the 1 that gave a value). No scored case had Rh or Ir.", "enthalpy_at_25_°C_eV": {"CCSD(T)": -19.59, "ωB97M-V": -19.36, "ωB97M(2)": -18.97}}}, "doses": [{"dose": "Rh(C2H4)2(acac)", "sum": "Rh(C2H4)2(acac)(g) → Rh(s) + 2 C2H4(g) + 2 CO(g) + 7/2 H2(g) + 3 C*", "steps": [{"step": "Rh(C2H4)2(acac)(g) → Rh(C2H4)2(acac)*", "rev-vdW-DF2": [-2.76, 0.0, 3.7, 3.7, 3.6], "r²SCAN+rVV10": [-3.37, 0.0, 3.7, 3.7, 3.6], "optB88-vdW": [-2.76, 0.0, 3.7, 3.7, 3.6], "RPBE": [-0.04, 0.0, -2.3, -2.4, -2.4]}, {"step": "Rh(C2H4)2(acac)* → Rh(C2H4)(acac)* + C2H4*", "note": "Its top is the highest of several saddles.", "rev-vdW-DF2": [-1.49, 10.5, 11.1, 11.5], "r²SCAN+rVV10": [-1.57, 0.37, 10.2, 10.8, 11.3], "optB88-vdW": [-1.4, 0.3, 10.8, 11.4, 11.7], "RPBE": [-1.4, 0.38, 10.0, 10.7, 11.1], "bonds_at_the_saddle": "Rh–C 3.06 Å", "log10_prefactor": 14.0}, {"step": "Rh(C2H4)(acac)* → Rh(C2H4)* + acac*", "rev-vdW-DF2": [-0.33, 0.31, 10.0, 10.5, 10.9], "r²SCAN+rVV10": [-0.29, 0.33, 9.8, 10.4, 10.8], "optB88-vdW": [0.32, 9.9, 10.5, 10.9], "RPBE": [-0.77, 0.16, 11.5, 11.8, 12.1], "bonds_at_the_saddle": "Rh–O 2.97 Å", "log10_prefactor": 13.3}, {"step": "acac* → CH3C(O)CHC(CH2)O* + H*", "rev-vdW-DF2": [-0.22, 0.56, 7.7, 8.5, 9.0], "r²SCAN+rVV10": [-0.31, 0.52, 8.1, 8.8, 9.3], "optB88-vdW": [-0.15, 0.68, 6.4, 7.4, 8.2], "RPBE": [0.04, 0.82, 4.9, 6.2, 7.1], "bonds_at_the_saddle": "C–H 1.45 Å", "log10_prefactor": 13.4}, {"step": "CH3C(O)CHC(CH2)O* → CH2C(O)CHC(CH2)O* + H*", "rev-vdW-DF2": [-0.23, 0.53, 8.3, 9.0, 9.6], "r²SCAN+rVV10": [-0.37, 0.48, 8.8, 9.4, 9.9], "optB88-vdW": [-0.19, 0.59, 7.7, 8.5, 9.2], "RPBE": [0.18, 0.84, 5.0, 6.4, 7.3], "bonds_at_the_saddle": "C–H 1.42 Å", "log10_prefactor": 13.7}, {"step": "CH2C(O)CHC(CH2)O* → CH2C(O)CHC(CH)O* + H*", "rev-vdW-DF2": [-0.08, 0.58, 8.1, 9.0, 9.6], "r²SCAN+rVV10": [-0.18, 0.55, 8.4, 9.3, 9.8], "optB88-vdW": [0.03, 0.69, 6.9, 8.0, 8.8], "RPBE": [0.11, 0.78, 6.0, 7.3, 8.1], "bonds_at_the_saddle": "C–H 1.61 Å", "log10_prefactor": 14.1}, {"step": "CH2C(O)CHC(CH)O* → CH2C(O)CHC(C)O* + H*", "rev-vdW-DF2": [-0.25, 0.59, 8.3, 9.2, 9.8], "r²SCAN+rVV10": [-0.29, 0.62, 8.0, 9.0, 9.6], "optB88-vdW": [-0.18, 0.69, 7.2, 8.3, 9.1], "RPBE": [-0.32, 0.57, 8.6, 9.4, 10.0], "bonds_at_the_saddle": "C–H 1.46 Å", "log10_prefactor": 14.4}, {"step": "CH2C(O)CHC(C)O* → CHC(O)CHC(C)O* + H*", "rev-vdW-DF2": [0.17, 0.86, 5.3, 6.6, 7.6], "r²SCAN+rVV10": [0.09, 0.85, 5.4, 6.7, 7.7], "optB88-vdW": [0.29, 0.99, 4.0, 5.6, 6.7], "RPBE": [0.39, 1.09, 2.9, 4.7, 6.0], "bonds_at_the_saddle": "C–H 1.61 Å", "log10_prefactor": 14.2}, {"step": "CHC(O)CHC(C)O* → CC(O)CHC(C)O* + H*", "rev-vdW-DF2": [-0.59, 0.54, 9.0, 9.8, 10.4], "r²SCAN+rVV10": [-0.66, 0.52, 9.1, 9.9, 10.4], "optB88-vdW": [-0.49, 0.62, 8.1, 9.0, 9.7], "RPBE": [-0.63, 0.51, 9.3, 10.0, 10.6], "bonds_at_the_saddle": "C–H 1.53 Å", "log10_prefactor": 14.5}, {"step": "CC(O)CHC(C)O* → CHC(C)O* + CCO*", "rev-vdW-DF2": [0.15, 1.38, 0.2, 2.7, 4.5], "r²SCAN+rVV10": [0.2, 1.6, -2.2, 0.8, 2.8], "optB88-vdW": [0.11, 1.29, 1.1, 3.5, 5.1], "RPBE": [-0.28, 1.0, 4.3, 6.1, 7.3], "bonds_at_the_saddle": "C–C 1.95 Å", "log10_prefactor": 14.8}, {"step": "CHC(C)O* → CCO* + CH*", "rev-vdW-DF2": [-0.44, 0.91, 4.3, 5.9, 7.1], "r²SCAN+rVV10": [-0.55, 0.96, 3.8, 5.5, 6.7], "optB88-vdW": [-0.31, 1.03, 3.0, 4.9, 6.2], "RPBE": [-0.28, 1.11, 2.2, 4.2, 5.6], "bonds_at_the_saddle": "C–C 1.88 Å", "log10_prefactor": 13.9}, {"step": "Rh(C2H4)* → Rh* + C2H4*", "rev-vdW-DF2": [-0.04, 0.5, 7.5, 8.4, 9.0], "r²SCAN+rVV10": [-0.1, 0.49, 7.6, 8.5, 9.0], "optB88-vdW": [-0.01, 0.52, 7.3, 8.2, 8.8], "RPBE": [0.11, 0.75, 4.9, 6.2, 7.1], "bonds_at_the_saddle": "Rh–C 3.67 Å", "log10_prefactor": 12.8}, {"step": "C2H4* → C2H4(g)", "times": "2", "rev-vdW-DF2": [1.63, 1.63, -0.6, 2.3, 4.4], "r²SCAN+rVV10": [1.88, 1.88, -3.2, 0.2, 2.5], "optB88-vdW": [1.56, 1.56, 0.1, 2.9, 4.8], "RPBE": [0.93, 0.93, 6.9, 8.5, 9.6], "log10_prefactor": 16.6}, {"step": "CCO* → CO* + C*", "times": "2", "rev-vdW-DF2": [-0.96, 0.45, 8.7, 9.5, 10.1], "r²SCAN+rVV10": [-1.08, 0.47, 8.5, 9.4, 10.0], "optB88-vdW": [-0.93, 0.45, 8.7, 9.5, 10.1], "RPBE": [-1.0, 0.44, 8.8, 9.6, 10.2], "bonds_at_the_saddle": "C–C 1.90 Å", "log10_prefactor": 13.5}, {"step": "CO* → CO(g)", "times": "2", "rev-vdW-DF2": [2.17, 2.17, -6.7, -2.8, -0.1], "r²SCAN+rVV10": [2.37, 2.37, -8.8, -4.5, -1.6], "optB88-vdW": [2.11, 2.11, -6.1, -2.3, 0.3], "RPBE": [1.76, 1.76, -2.3, 0.9, 3.0], "log10_prefactor": 16.3}, {"step": "CH* → C* + H*", "rev-vdW-DF2": [-0.16, 0.72, 6.8, 7.9, 8.7], "r²SCAN+rVV10": [-0.24, 0.72, 6.8, 7.9, 8.7], "optB88-vdW": [-0.09, 0.81, 5.8, 7.1, 8.0], "RPBE": [-0.11, 0.77, 6.2, 7.5, 8.3], "bonds_at_the_saddle": "C–H 1.37 Å", "log10_prefactor": 14.2}, {"step": "2 H* → H2*, with no saddle by assumption", "times": "7/2", "note": "Many starts of H2* fell apart as they relaxed on the learned potential PET-MAD, so the simulation lets it split and rejoin with no saddle, beside any path that has one. DFT didn't test that.", "reaction_energy_eV": {"rev-vdW-DF2": 0.54, "r²SCAN+rVV10": 0.6, "optB88-vdW": 0.52, "RPBE": 0.48}}, {"step": "H2* → H2(g)", "times": "7/2", "rev-vdW-DF2": [0.59, 0.59, 8.3, 9.3, 10.0], "r²SCAN+rVV10": [0.75, 0.75, 6.5, 7.8, 8.7], "optB88-vdW": [0.52, 0.52, 9.0, 9.8, 10.4], "RPBE": [0.38, 0.38, 10.5, 11.1, 11.5], "log10_prefactor": 14.4}, {"step": "Rh* → Rh(s)", "reaction_energy_eV": {"rev-vdW-DF2": -0.4, "r²SCAN+rVV10": -0.39, "optB88-vdW": -0.38}}]}, {"dose": "O2", "sum": "19/4 O2(g) + 3 C* → 3 CO2(g) + 7/2 O*", "steps": [{"step": "O2(g) → O2*", "times": "19/4", "rev-vdW-DF2": [-2.22, 0.0, 5.2, 5.1, 5.1], "r²SCAN+rVV10": [-2.15, 0.0, 5.2, 5.1, 5.1], "optB88-vdW": [-2.24, 0.0, 5.2, 5.1, 5.1], "RPBE": [-1.64, 0.0, 5.2, 5.1, 5.1]}, {"step": "O2* → 2 O*", "times": "19/4", "rev-vdW-DF2": [-2.45, 0.23, 10.8, 11.2, 11.5], "r²SCAN+rVV10": [-2.6, 0.33, 9.7, 10.3, 10.7], "optB88-vdW": [-2.46, 0.2, 11.1, 11.4, 11.7], "RPBE": [-2.34, 0.22, 10.9, 11.3, 11.6], "bonds_at_the_saddle": "O–O 1.72 Å", "log10_prefactor": 13.2}, {"step": "C* + O* → CO*", "times": "3", "rev-vdW-DF2": [-0.45, 1.25, -0.7, 1.6, 3.3], "r²SCAN+rVV10": [1.33, -1.5, 1.0, 2.7], "optB88-vdW": [-0.59, 1.19, 0.0, 2.2, 3.7], "RPBE": [-0.75, 1.32, -1.4, 1.0, 2.8], "bonds_at_the_saddle": "C–O 2.04 Å", "log10_prefactor": 12.7}, {"step": "CO* + O* → CO2*", "times": "3", "rev-vdW-DF2": [0.62, 1.23, -1.0, 1.3, 2.9], "r²SCAN+rVV10": [0.47, 1.14, -0.1, 2.0, 3.5], "optB88-vdW": [0.7, 1.29, -1.7, 0.7, 2.4], "RPBE": [1.05, 1.63, -5.2, -2.2, -0.1], "bonds_at_the_saddle": "C–O 1.89 Å", "log10_prefactor": 12.1}, {"step": "CO2* → CO2(g)", "times": "3", "rev-vdW-DF2": [0.69, 0.69, 9.2, 10.5, 11.4], "r²SCAN+rVV10": [1.05, 1.05, 5.5, 7.4, 8.7], "optB88-vdW": [0.61, 0.61, 10.0, 11.2, 11.9], "RPBE": [-0.37, 0.0, 13.0, 13.1, 13.1], "log10_prefactor": 16.6}]}, {"dose": "H2", "sum": "7/2 H2(g) + 7/2 O* → 7/2 H2O(g)", "steps": [{"step": "H2(g) → H2*", "times": "7/2", "rev-vdW-DF2": [-0.59, 0.0, 5.8, 5.7, 5.7], "r²SCAN+rVV10": [-0.75, 0.0, 5.8, 5.7, 5.7], "optB88-vdW": [-0.52, 0.0, 5.8, 5.7, 5.7], "RPBE": [-0.38, 0.0, 5.8, 5.7, 5.7]}, {"step": "H2* → 2 H*, with no saddle by assumption", "times": "7/2", "note": "Many starts of H2* fell apart as they relaxed on the learned potential PET-MAD, so the simulation lets it split and rejoin with no saddle, beside any path that has one. DFT didn't test that.", "reaction_energy_eV": {"rev-vdW-DF2": -0.54, "r²SCAN+rVV10": -0.6, "optB88-vdW": -0.52, "RPBE": -0.48}}, {"step": "H* + O* → OH*", "times": "7", "rev-vdW-DF2": [-0.11, 0.82, 5.0, 6.4, 7.4], "r²SCAN+rVV10": [-0.13, 0.86, 4.5, 6.1, 7.1], "optB88-vdW": [-0.13, 0.88, 4.3, 5.9, 7.0], "RPBE": [-0.14, 0.95, 3.6, 5.3, 6.5], "bonds_at_the_saddle": "O–H 1.46 Å", "log10_prefactor": 13.6}, {"step": "2 OH* → H2O* + O*", "times": "7/2", "rev-vdW-DF2": [0.6, 0.68, 6.3, 7.4, 8.1], "r²SCAN+rVV10": [0.72, 0.75, 5.6, 6.7, 7.6], "optB88-vdW": [0.62, 0.68, 6.3, 7.3, 8.1], "RPBE": [0.54, 0.8, 5.0, 6.3, 7.2], "bonds_at_the_saddle": "O–H 1.30 Å, H–O 1.16 Å", "log10_prefactor": 13.3}, {"step": "H2O* → H2O(g)", "times": "7/2", "rev-vdW-DF2": [0.65, 0.65, 8.3, 9.4, 10.0], "r²SCAN+rVV10": [0.8, 0.8, 6.8, 8.1, 8.9], "optB88-vdW": [0.65, 0.65, 8.3, 9.3, 10.0], "RPBE": [0.23, 0.23, 12.8, 13.0, 13.1], "log10_prefactor": 15.1}]}]}, "competing_reactions": {"fastest_steps_of_each_reactant_and_ligand": {"Rh(C2H4)2(acac)*": [{"step": "Rh(C2H4)2(acac)* → Rh(C2H4)(acac)* + C2H4*", "values": "as above"}, {"step": "Rh(C2H4)2(acac)* → Rh(C2H4)2* + acac*", "rev-vdW-DF2": [-1.41, 0.44, 9.8, 10.7, 11.2], "r²SCAN+rVV10": [-1.46, 0.53, 8.9, 9.9, 10.6], "optB88-vdW": [-1.34, 0.37, 10.5, 11.3, 11.8], "RPBE": [-1.57, 0.17, 12.6, 13.0, 13.1], "bonds_at_the_saddle": "Rh–O 2.71 Å", "log10_prefactor": 14.5}, {"step": "Rh(C2H4)2(acac)* → Rh(CH3C(O)CHC(CH2)O)(C2H4)2* + H*", "rev-vdW-DF2": [-1.35, 9.8, 10.3, 10.6], "r²SCAN+rVV10": [-1.52, 0.31, 10.2, 10.6, 10.8], "optB88-vdW": [-1.19, 0.42, 9.0, 9.6, 10.0], "RPBE": [-0.92, 0.48, 8.4, 9.1, 9.6], "bonds_at_the_saddle": "C–H 1.45 Å", "log10_prefactor": 13.3}, {"step": "Rh(C2H4)2(acac)* → Rh(C2H4)2(acac)(g)", "rev-vdW-DF2": [2.76, 2.76, -10.0, -4.9, -1.3], "r²SCAN+rVV10": [3.37, 3.37, -16.5, -10.2, -5.9], "optB88-vdW": [2.76, 2.76, -10.0, -4.9, -1.3], "RPBE": [0.04, 0.04, 13.0, 13.1, 13.1], "log10_prefactor": 19.4}], "O2*": [{"step": "O2* → 2 O*", "values": "as above"}, {"step": "O2* → O2(g)", "rev-vdW-DF2": [2.22, 2.22, -6.6, -2.6, 0.2], "r²SCAN+rVV10": [2.15, 2.15, -5.9, -2.0, 0.7], "optB88-vdW": [2.24, 2.24, -6.9, -2.8, 0.0], "RPBE": [1.64, 1.64, -0.4, 2.5, 4.5], "log10_prefactor": 16.9}], "H2*": [{"step": "H2* → 2 H*", "rev-vdW-DF2": [-0.54, 0.01, 13.0, 13.1, 13.1], "r²SCAN+rVV10": [-0.6, 0.0, 13.0, 13.1, 13.1], "optB88-vdW": [-0.52, 0.03, 13.0, 13.1, 13.1], "RPBE": [-0.48, 0.02, 13.0, 13.1, 13.1], "bonds_at_the_saddle": "H–H 1.06 Å", "log10_prefactor": 13.2}, {"step": "H2* → H2(g)", "values": "as above"}], "C2H4*": [{"step": "C2H4* → CH2CH* + H*", "rev-vdW-DF2": [0.0, 0.44, 9.3, 9.9, 10.3], "r²SCAN+rVV10": [-0.04, 0.44, 9.2, 9.8, 10.3], "optB88-vdW": [0.01, 0.47, 8.9, 9.6, 10.1], "RPBE": [0.04, 0.48, 8.8, 9.5, 10.0], "bonds_at_the_saddle": "C–H 1.66 Å", "log10_prefactor": 13.7}, {"step": "C2H4* → 2 CH2*", "rev-vdW-DF2": [0.31, 1.12, 1.7, 3.7, 5.1], "r²SCAN+rVV10": [0.3, 1.17, 1.1, 3.2, 4.7], "optB88-vdW": [0.29, 1.12, 1.6, 3.6, 5.1], "RPBE": [0.28, 1.11, 1.8, 3.8, 5.2], "bonds_at_the_saddle": "C–C 1.97 Å", "log10_prefactor": 13.5}, {"step": "C2H4* + O* → CH2CH* + OH*", "rev-vdW-DF2": [-0.12, 1.2, 1.2, 3.1, 4.5], "r²SCAN+rVV10": [-0.17, 1.21, 1.1, 3.0, 4.4], "optB88-vdW": [-0.12, 1.29, 0.2, 2.3, 3.8], "RPBE": [-0.1, 1.58, -2.9, -0.2, 1.6], "bonds_at_the_saddle": "C–H 1.35 Å, H–O 1.26 Å", "log10_prefactor": 13.6}, {"step": "C2H4* → C2H4(g)", "values": "as above"}], "acac*": [{"step": "acac* → CH3C(O)CHC(CH2)O* + H*", "values": "as above"}, {"step": "acac* + O* → CH3C(O)CHC(CH2)O* + OH*", "rev-vdW-DF2": [-0.33, 0.9, 3.1, 4.5, 5.5], "r²SCAN+rVV10": [-0.44, 0.91, 3.0, 4.4, 5.5], "optB88-vdW": [-0.28, 0.94, 2.7, 4.2, 5.2], "RPBE": [-0.1, 1.2, -0.2, 1.8, 3.3], "bonds_at_the_saddle": "C–H 1.47 Å, H–O 1.16 Å", "log10_prefactor": 12.4}]}, "the_precursor_alone": {"about": "One dose and purge of the precursor on the clean face at 400 °C, in rev-vdW-DF2's simulation.", "gases_given_off_less_taken_up_per_nm2": {"H2(g)": 12, "CO(g)": 4.5, "C2H4(g)": 2.4, "Rh(C2H4)2(acac)(g)": -2.2}, "left_on_each_nm2": {"C*": 3.6, "C2*": 3.6}, "one_of_its_routes": "Rh(C2H4)2(acac)(g) → Rh(s) + 2 C2H4(g) + 2 CO(g) + 7/2 H2(g) + 3 C*", "steps": [{"step": "Rh(C2H4)2(acac)(g) → Rh(C2H4)2(acac)*", "values": "as above"}, {"step": "Rh(C2H4)2(acac)* → Rh(C2H4)(acac)* + C2H4*", "values": "as above"}, {"step": "Rh(C2H4)(acac)* → Rh(C2H4)* + acac*", "values": "as above"}, {"step": "acac* → CH3C(O)CHC(CH2)O* + H*", "values": "as above"}, {"step": "CH3C(O)CHC(CH2)O* → CH2C(O)CHC(CH2)O* + H*", "values": "as above"}, {"step": "CH2C(O)CHC(CH2)O* → CH2C(O)CHC(CH)O* + H*", "values": "as above"}, {"step": "CH2C(O)CHC(CH)O* → CH2C(O)CHC(C)O* + H*", "values": "as above"}, {"step": "CH2C(O)CHC(C)O* → CHC(O)CHC(C)O* + H*", "values": "as above"}, {"step": "CHC(O)CHC(C)O* → CC(O)CHC(C)O* + H*", "values": "as above"}, {"step": "CC(O)CHC(C)O* → CHC(C)O* + CCO*", "values": "as above"}, {"step": "CHC(C)O* → CCO* + CH*", "values": "as above"}, {"step": "Rh(C2H4)* → Rh* + C2H4*", "values": "as above"}, {"step": "C2H4* → C2H4(g)", "times": "2", "values": "as above"}, {"step": "CCO* → CO* + C*", "times": "2", "values": "as above"}, {"step": "CO* → CO(g)", "times": "2", "values": "as above"}, {"step": "CH* → C* + H*", "values": "as above"}, {"step": "2 H* → H2*, with no saddle by assumption", "times": "7/2", "values": "as above"}, {"step": "H2* → H2(g)", "times": "7/2", "values": "as above"}, {"step": "Rh* → Rh(s)", "values": "as above"}]}, "by_thermodynamics": {"about": "Each reactant's most favourable overall reaction by itself or with the film, whatever its rate, among the calculated solids and this network's gases, by rev-vdW-DF2's free energy at 300 °C.", "Rh(C2H4)2(acac)": {"reaction": "Rh(C2H4)2(acac)(g) → Rh(s) + 17/4 C(s) + CO2(g) + 15/4 CH4(g)", "electronic energy, and free energy at 200, 300 and 400 °C with each gas at 1 bar, in eV": {"rev-vdW-DF2": [-3.92, -6.36, -6.82, -7.26], "r²SCAN+rVV10": [-3.89, -6.33, -6.79, -7.23], "optB88-vdW": [-3.87, -6.32, -6.78, -7.22], "RPBE": [-3.81, -6.25, -6.71, -7.15]}, "agreement": "The functionals agree on the sign at 300 °C, where they differ by up to 0.11 eV, or 2% of its mean size."}, "O2": {"reaction": "Rh(s) + O2(g) → RhO2(s)", "electronic energy, and free energy at 200, 300 and 400 °C with each gas at 1 bar, in eV": {"rev-vdW-DF2": [-2.83, -1.84, -1.65, -1.45], "r²SCAN+rVV10": [-3.03, -2.04, -1.85, -1.66], "optB88-vdW": [-3.05, -2.07, -1.87, -1.68], "RPBE": [-1.83, -0.85, -0.65, -0.46]}, "agreement": "The functionals agree on the sign at 300 °C, where they differ by up to 1.22 eV, or 81% of its mean size."}, "H2": "none"}, "decomposition_in_the_gas": {"method": "Single points in Gaussian bases in our DFT code, on PBE0-D3(BJ) structures, for the single steps that a search with the learned potential OrbMol-v2 found likeliest. Saddles have transition-state theory's rates, and bonds that break without one a ceiling, from rejoining at every collision. The rates are for 10 Pa of the vapour in 100 Pa of N2, and are forward ones alone, so less is lost where the products rejoin. Surfaces, chains and routes of several steps aren't counted, and can be far faster. Against 5 measured rates of silanes' and aluminium alkyls' eliminations at high pressure, the rates were off by a mean factor of 18.1 in ωB97M-V, 19.8 in PBE0-D3(BJ) and 86.0 in r²SCAN-D4. As free-energy barriers, in ωB97M-V, 8 differences between them of over 0.2 eV (0.68 on average) were 29% off, and 100% had the right sign. So ωB97M-V missed our pass mark (tenfold, with differences under 50% off and 85% right in sign). No transition metal's rate was checked, nor the slowing at low pressure. These rates aren't in the simulation.", "Rh(C2H4)2(acac)": {"fastest_at_400_°C": "Rh(C2H4)2(acac) → Rh(C2H4)(acac) + C2H4", "log10 of a ceiling on the calculated channels' forward rate per second at 200, 300 and 400 °C": {"ωB97M-V": [1.4, 4.4, 6.1], "PBE0-D3(BJ)": [0.0, 3.3, 5.5], "r²SCAN-D4": [-1.6, 2.0, 4.5], "ωB97M(2)": [-1.4, 2.2, 4.6], "CCSD(T)": [-1.0, 2.5, 4.9]}}, "O2": {"fastest_at_400_°C": "O2 → 2 O", "log10 of a ceiling on the calculated channels' forward rate per second at 200, 300 and 400 °C": {"ωB97M-V": [-48.3, -38.7, -32.0], "PBE0-D3(BJ)": [-49.1, -39.4, -32.5], "r²SCAN-D4": [-51.4, -41.2, -34.1], "ωB97M(2)": [-47.9, -38.4, -31.7], "CCSD(T)": [-45.8, -36.6, -30.2]}}, "H2": {"fastest_at_400_°C": "H2 → 2 H", "log10 of a ceiling on the calculated channels' forward rate per second at 200, 300 and 400 °C": {"ωB97M-V": [-39.8, -31.6, -25.8], "PBE0-D3(BJ)": [-38.0, -30.1, -24.5], "r²SCAN-D4": [-39.4, -31.3, -25.6], "ωB97M(2)": [-39.8, -31.6, -25.8], "CCSD(T)": [-40.2, -31.9, -26.1]}}}}, "simulated_growth": {"about": "Simulated every 25 °C. Growth is the metal's atoms a nm² in the last cycle, and counts from 0.15. It's unlimited, as in chemical vapour deposition, if it's over 30 or if a dose of the precursor by itself still deposits over a quarter as much after 200 to 1,900 s of it, on the shared steps, which lack any traps or routes that this cycle's add. That deposit may then still be changing, by tenfold or more. What one reactant deposits otherwise is named at about that share, and etching is a net loss of the metal. Such rates assume an endless supply of gas. Self-limited growth needn't be saturated, since the cycle may clear the residues that stop a reactant by itself. A window is where growth is self-limited, the metal's share of the deposit is within 9 at.% of the film's, the precursor doesn't go on depositing with its residues, and no foreign solid is named. One is named only if it's favoured at the end of every dose (in unlimited growth, of the precursor's), among the elements and the incomplete set of compounds, nearly all binary, that were calculated. The face also has to hold over one atom a nm² of each of its foreign elements, even if only in whole ligands, so a solid may be favoured within a window too. Of several, the one that gains most for each of its atoms is named, though another may be more stable. Where the cycles swing, and no solid passes that test in all of them, one that passes it in over half of them is named. All four functionals put every checked deposition from a halide, a carbonyl or RuO4 too far uphill, by about half of its enthalpy's mean size, so a lack of growth, or etching, may be false even where they agree.", "doubt": "In the model all sites are alike, and each fragment and top has the best place that was found, so on this face every site can act as the step's edge, and the terraces have no paths of their own. The precursor's carbon has no sink in the model's main runs, so any that stays shuts the face, and limits the growth by assumption. A lack of deposition by the precursor alone, or a window's upper end, is therefore no sign that it's stable. In the other limit, if its carbon can also become graphite with no barrier, which may be too easy, the precursor alone first goes on depositing at 150 °C in rev-vdW-DF2. Only bare C atoms and chains become graphite, so any other fragments can jam the face, and delay that by over 100 K. RhO2 leaves as fast as its vapour pressure in the model allows at 350 to 425 °C in RPBE. That rate is an upper bound, and the pressure can be several powers of ten off, so any etching, onset or end of growth there is unsure. At 50 °C in RPBE the cycles don't settle, but swing, and their mean is given. Such swings need the model's uniform layer, and may not be real. Up to 400 °C the film is etched as RhO2 in only some functionals (375 to 400 °C in RPBE), so that may be their error. At 375 °C that gas's vapour pressure is about 1e-17 Pa in rev-vdW-DF2, 1e-23 Pa in r²SCAN+rVV10, 1e-18 Pa in optB88-vdW and 1e-5 Pa in RPBE. Near or below the simulated amounts of C* and O*, DFT's layers rebuild the face or react, so their saturation is unsure, and a real face may go on reacting.", "rev-vdW-DF2": {"outcomes": {"50 °C": "no growth of Rh, with solid C favoured", "75 to 650 °C": "self-limited growth"}, "°C": [100, 150, 200, 250, 300, 350, 400], "Rh in a cycle": [0.94, 1.9, 2.0, 2.1, 2.1, 2.1, 2.2], "Rh from the precursor alone, with no sink for its carbon": [0, 0, 0, 0, 0, 0, 0], "Rh from the precursor alone, if its residues can form solids, and its carbon graphite, with no barrier": [0.02, 0.49, 5.5, 60, 500, 3200, 15000], "still_changing_in_the_last_cycle": "50 °C", "C left in broken ligands by its first dose": [13, 12, 10, 10, 10, 11, 11], "at_50_°C_where_the_cycles_give_no_growth": {"left_on_each_nm2": {"H*": 5.6, "CHC(C)O*": 4.7, "CHC(C)OH*": 0.49, "CC(O)CHC(C)O*": 0.29}, "most_limiting_step": "CH2C(O)CHC(C)O* → CHC(O)CHC(C)O* + H*, in the dose and purge of Rh(C2H4)2(acac). Its barrier on the bare face is 0.86 eV. Made ten times faster both ways, it raises the growth a few cycles later from 0.022 to 0.058, the most of 28 tried that pile up no residue. Over the last 20 of 200 more cycles the mean growth is 0.065 with that haste, and 0.0073 without."}}, "r²SCAN+rVV10": {"outcomes": {"50 °C": "no growth of Rh, with solid C favoured", "75 °C": "self-limited growth", "100 °C": "no growth of Rh", "125 to 650 °C": "self-limited growth"}, "°C": [100, 150, 200, 250, 300, 350, 400], "Rh in a cycle": [0.14, 1.4, 2.2, 2.1, 2.0, 2.0, 2.0], "Rh from the precursor alone, with no sink for its carbon": [0, 0, 0, 0, 0, 0, 0], "Rh from the precursor alone, if its residues can form solids, and its carbon graphite, with no barrier": [0.0057, 0.1, 1.7, 19, 160, 1000, 5000], "C left in broken ligands by its first dose": [14, 14, 11, 10, 11, 11, 11], "at_50_°C_where_the_cycles_give_no_growth": {"left_on_each_nm2": {"H*": 14, "CC(O)CHC(C)O*": 2.7, "OH*": 0.81}, "most_limiting_step": "acac* + H* → Hacac*, in the dose and purge of H2. Its barrier on the bare face is 1.08 eV. Made ten times faster both ways, it raises the growth a few cycles later from 0.14 to 0.24, the most of 12 tried that pile up no residue. Over the last 20 of 200 more cycles the mean growth is 0.24 with that haste, and 0.14 without."}}, "optB88-vdW": {"outcomes": {"50 °C": "no growth of Rh, with solid C favoured", "75 to 650 °C": "self-limited growth"}, "°C": [100, 150, 200, 250, 300, 350, 400], "Rh in a cycle": [1.3, 2.0, 2.2, 2.1, 2.2, 2.3, 2.4], "Rh from the precursor alone, with no sink for its carbon": [0, 0, 0, 0, 0, 0, 0], "Rh from the precursor alone, if its residues can form solids, and its carbon graphite, with no barrier": [0.019, 1.2, 11, 140, 1200, 7000, 31000], "C left in broken ligands by its first dose": [13, 13, 11, 11, 11, 11, 11], "at_50_°C_where_the_cycles_give_no_growth": {"left_on_each_nm2": {"CHC(C)O*": 5.9, "H*": 4.7, "CHC(C)OH*": 0.057}, "most_limiting_step": "None was found within a few cycles, but making CHC(C)O* → CCO* + CH* ten times faster both ways helps later. Over the last 20 of 200 more cycles the mean growth is 0.00013 with that haste, and 1.1e-05 without. No other step was followed so long."}}, "RPBE": {"outcomes": {"50 to 350 °C": "no growth of Rh", "375 to 650 °C": "etching"}, "°C": [100, 150, 200, 250, 300, 350, 400], "Rh in a cycle": [0.0068, 0.01, 0.04, 0.047, 0.051, -0.012, -1.8], "Rh from the precursor alone, with no sink for its carbon": [0.0068, 0.0099, 0.013, 0.018, 0, 0, 0], "Rh from the precursor alone, if its residues can form solids, and its carbon graphite, with no barrier": [0.0068, 0.0099, 0.013, 0.018, 0.021, 0.025, 0.028], "where_the_layer_swings_from_cycle_to_cycle_so_that_the_last_ones'_mean_is_given": "50 °C", "C left in broken ligands by its first dose": [0.27, 0.32, 0.37, 0.35, 0.36, 0.35], "at_350_°C_where_the_cycles_give_no_growth": {"left_on_each_nm2": {}, "most_limiting_step": "Rh(C2H4)2(acac)* → Rh(C2H4)2* + acac*, in the dose and purge of Rh(C2H4)2(acac). Its barrier on the bare face is 0.17 eV. Made ten times faster both ways, it raises the growth a few cycles later from -0.012 to 0.029, the most of 37 tried that pile up no residue. Over the last 20 of 200 more cycles the mean growth is 0.029 with that haste, and -0.012 without."}}, "rev-vdW-DF2, if every adsorbate crowds every other": {"50 °C": "no growth of Rh, with solid C favoured", "75 to 100 °C": "self-limited growth, with solid C favoured", "125 to 650 °C": "self-limited growth"}}, "one_simulated_cycle": {"about": "Cycle 3 of rev-vdW-DF2's simulation at 250 °C, on each nm². Only the largest amounts are given.", "doses": [{"dose": "Rh(C2H4)2(acac)", "gases_given_off_less_taken_up": {"H2(g)": 11, "CO(g)": 4.1, "Rh(C2H4)2(acac)(g)": -2.1, "C2H4(g)": 2.0}, "left_after_its_purge": {"C*": 6.0, "C2*": 2.1, "CHC*": 0.095}}, {"dose": "O2", "gases_given_off_less_taken_up": {"O2(g)": -22, "CO2(g)": 10, "H2O(g)": 0.049}, "left_after_its_purge": {"O*": 22}}, {"dose": "H2", "gases_given_off_less_taken_up": {"H2(g)": -22, "H2O(g)": 22}, "left_after_its_purge": {}}]}, "simulated_window_up_to_400_°C": {"rev-vdW-DF2": "75 to 400 °C", "r²SCAN+rVV10": "75 and 125 to 400 °C", "optB88-vdW": "75 to 400 °C", "RPBE": "none", "agreement": "The functionals disagree on whether there is one.", "rev-vdW-DF2, if every adsorbate crowds every other": "125 to 400 °C", "what the precursor's own deposition leaves of each window if its carbon can also become graphite with no barrier": {"rev-vdW-DF2": "75 to 125 °C", "r²SCAN+rVV10": "75 and 125 to 175 °C", "optB88-vdW": "75 to 125 °C"}, "caveat": "Within rev-vdW-DF2's window, a long dose of the precursor by itself favours solid C. It might go on decomposing on that solid, which the model can't show, so a real window may end far lower.", "solids_within_a_cycle": "At 250 °C rev-vdW-DF2 favours solid C after Rh(C2H4)2(acac), by 0.89 eV an atom; and RhO2 after O2, by 0.48 eV an atom. The model keeps such atoms on top, for another dose to remove, so a real film may be less pure, or that solid."}}